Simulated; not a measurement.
{"formula": "Ag2SiS3", "space_group": "Cc", "property": "surface energy and band edges", "of": {"face": "(0 2 1)", "terminations": ["AgS, with Ag at 0.40 Å beneath it as cut", "Ag, with S at 0.36 Å beneath it as cut"]}, "method": {"name": "r²SCAN on a slab", "program": "dft"}, "notes": ["The cut breaks 10.4 Ag–S (2.51 to 2.62 Å) and 1.7 Si–S (2.23 Å) bonds per nm², for the two new faces together.", "The slab's two sides differ, so its energy and stress are their means, and any pair of numbers is in the order of the terminations.", "The slab is bare and stoichiometric. A learned potential (PET-OMat) chose its cut.", "The remaining notes are on the crystal's structure and ground state.", "r²SCAN puts Cu's and Ag's filled d levels too high, so such a compound's gap is typically 0.6 to 1.1 eV too narrow, and can close."], "caution": "Some of these results are doubtful; see the notes after them.", "values": {"mean_surface_energy_J_per_m2": null, "ionisation_energy_eV": null, "electron_affinity_eV": null}, "structure": {"cell": {"a": 6.601, "b": 12.344, "c": 6.428, "beta": 103.86}, "sites": [["Ag", "4a", 0, 0.0999, 0], ["Ag", "4a", 0.0319, 0.2621, 0.5146], ["Si", "4a", 0.4778, 0.0792, 0.4841], ["S", "4a", 0.1036, 0.4399, 0.3373], ["S", "4a", 0.1292, 0.282, 0.9156], ["S", "4a", 0.1543, 0.0806, 0.4098]], "relaxed_in": "r²SCAN", "starting_structure": "a calculated one from the Open Quantum Materials Database", "slab": {"atoms": 60, "thickness_A": 21.9, "surface_cell": {"a": 6.6, "b": 8.95, "gamma": 101.3}}}, "ground_state": {"method": "r²SCAN", "program": "dft", "energy_above_hull_meV_per_atom": 14, "magnetic_order": "none"}, "notes_on_the_results": {"notes": ["As cut, the slab has an electric field inside, from a polar cut or from charge that passes between its sides, and it wasn't relaxed. Another termination of this face needn't have one. Such a field tilts a slab's levels, and makes its energy depend on its thickness. So its figures are unreliable, and none is given as a value.", "The remaining notes are on the crystal's structure and ground state.", "Started from a learned potential's guess instead, DFT relaxes the crystal into another form, with space group Cc and 20.89 Å³ per atom, which is 10 meV per atom lower.", "Another structure of this formula, one from the Materials Project in space group P2_1/c, lies 11 meV per atom below the crystal."], "on_the_method": {"known_error": "None applies, since it gives no value."}}, "run_times": {"this_property": ["The learned potential PET-OMat, first guess at the structure, which DFT may not use (12 atoms): 9 s on 4 vCPUs (AMD EPYC).", "The learned potential PET-OMat, screening and relaxations of candidate slabs, 5 runs (at most 128 atoms): from 81 s (1 face) to 7.7 min (14 faces) on 16 vCPUs (AMD EPYC), summing to 15 min.", "r²SCAN single point, 17 runs: from 12 s (24 atoms, 36 k-points) to 5.1 min (120 atoms, 35 k-points, cell with vacuum) on 16 vCPUs, summing to 32 min.", "r²SCAN single point, 9 runs: from 18 s (12 atoms, 4×4×4 k-mesh) to 51 s (24 atoms, 16 k-points, cell with vacuum) on 4 vCPUs (Intel Xeon), summing to 4.8 min.", "r²SCAN relaxation in a fixed cell, 3 runs (9 k-points, cell with vacuum): from 25 s (24 atoms, 7 steps) to 41 s (36 atoms, 8 steps) on 16 vCPUs (Intel Xeon), summing to 93 s.", "r²SCAN single point with band energies (36 atoms, 16 k-points, bands at 20 k-points, cell with vacuum): 93 s on 16 vCPUs (Intel Xeon).", "r²SCAN single point with band energies, 2 runs (12 atoms, bands at 1 k-point): 19 s (36 k-points) and 21 s (30 k-points) on 4 vCPUs (Intel Xeon).", "HSE06 single point with band energies (12 atoms, 36 k-points, bands at 2 k-points): 24 s on 16 vCPUs (Intel Xeon).", "HSE06 single point (24 atoms, 4 k-points, cell with vacuum): 17 s on 16 vCPUs (Intel Xeon).", "Together these used 14 vCPU-hours.", "These runs were for 9 cuts of its faces together."]}}